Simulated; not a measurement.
{"formula": "Ag3TaSe4", "space_group": "P-43m", "property": "infrared spectrum", "method": {"name": "r²SCAN+rVV10, from the harmonic vibrations at Γ and the Born charges, with the response to a field in r²SCAN", "program": "dft", "known_error": "In our tests of r²SCAN on 200 measured infrared and Raman lines of 41 crystals, half of the frequencies were within 1.6% and nine in ten within 7%, soft ones worst, but no intensity was compared with a measurement."}, "notes": ["By symmetry, the optical modes are A1 + E, seen in Raman spectra alone; 4T2, seen in both Raman and infrared spectra; and 2T1, seen in neither.", "Only a few kinds of bond are examined in naming a mode's motion, so it may also stretch others.", "The lines are at their harmonic, transverse frequencies. Stability away from Γ wasn't calculated. Intensities are areas, averaged over directions and for a mole of the formula as it's written. A relative one has the largest as 100, and is null where symmetry forbids the line. Only the main shares of the kinetic energy are given.", "The values leave out spin–orbit coupling.", "The remaining notes are on the crystal's structure and ground state.", "r²SCAN+rVV10 puts Cu's and Ag's filled d levels too high, so such a compound's gap is typically 0.6 to 1.1 eV too narrow, and can close."], "values": {"infrared_active_lines": 4, "strongest_line_cm-1": 250, "its_intensity_km_per_mol": 186, "total_intensity_km_per_mol": 215, "highest_polar_longitudinal_frequency_cm-1": 255, "lines": [{"frequency_cm-1": 33, "symmetry": "T1", "relative_intensity": null, "raman_active": false, "kinetic_energy": "Ag 73%, Se 27%"}, {"frequency_cm-1": 99, "symmetry": "T2", "relative_intensity": 8, "raman_active": true, "kinetic_energy": "Ag 40%, Se 33%, Ta 28%"}, {"frequency_cm-1": 102, "symmetry": "T2", "relative_intensity": 0, "raman_active": true, "kinetic_energy": "Ag 88%"}, {"frequency_cm-1": 164, "symmetry": "T1", "relative_intensity": null, "raman_active": false, "kinetic_energy": "Se 73%, Ag 27%", "motion": "stretches Ag–Se"}, {"frequency_cm-1": 173, "symmetry": "E", "relative_intensity": null, "raman_active": true, "kinetic_energy": "Se 100%", "motion": "stretches Ag–Se"}, {"frequency_cm-1": 182, "symmetry": "T2", "relative_intensity": 8, "raman_active": true, "kinetic_energy": "Se 69%, Ag 29%", "motion": "stretches Ag–Se"}, {"frequency_cm-1": 231, "symmetry": "A1", "relative_intensity": null, "raman_active": true, "kinetic_energy": "Se 100%", "motion": "stretches Ta–Se"}, {"frequency_cm-1": 250, "symmetry": "T2", "relative_intensity": 100, "raman_active": true, "kinetic_energy": "Se 58%, Ta 38%", "motion": "stretches Ta–Se"}]}, "structure": {"cell": {"a": 6.152}, "sites": [["Ag", "3c", 0, 0.5, 0.5], ["Ta", "1b", 0.5, 0.5, 0.5], ["Se", "4e", 0.2679, 0.2679, 0.2679]], "relaxed_in": "r²SCAN+rVV10", "starting_structure": "a calculated one, made by putting other elements into a structure from the Materials Project or the Crystallography Open Database and relaxing it with the learned potential PET-OMat"}, "ground_state": {"method": "r²SCAN+rVV10", "program": "dft", "energy_above_hull_meV_per_atom": 11, "magnetic_order": "none"}, "notes_on_the_results": {"notes": ["The Born charges, as means over directions and each element's atoms, are 0.46 for Ag, 1.74 for Ta and −0.78 for Se. A line's dipole needn't follow from the mean Born charges, since their principal values run from −1.67 to −0.33 for Se. A flat surface's strongest phonon polariton, at which the permittivity is −1, lies at 254 cm⁻¹."]}, "run_times": {"this_property": ["r²SCAN+rVV10 finite-difference Γ-point phonons with their ground state (8 atoms, 54 k-points): 17 s on 16 vCPUs (AMD EPYC).", "r²SCAN DFPT permittivity and Born charges with their ground state (8 atoms, 54 k-points, further k-points of its own for the field's response): 26 s on 4 vCPUs (AMD EPYC).", "Together these used 6.3 vCPU-minutes."]}}